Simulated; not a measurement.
{"formula": "KY2CuS4", "space_group": "Cmcm", "property": "large polarons", "method": {"name": "r²SCAN, by Fröhlich's model and Feynman's solution of it, from the band masses, the Born charges and the vibrations at Γ", "program": "dft", "known_error": "In our tests on six simple semiconductors and halides, the electrons' coupling lay within 20% of the value that follows from measurements in five (listed by Devreese, arXiv:cond-mat/0004497) and was half of it in CuCl (whose measured phonon we took from memory), and holes, edges of d or f bands and compounds of Pb, Bi or Po weren't tested."}, "notes": ["Masses are in electron masses, at the polar phonons' energy from each band edge, and α is the Fröhlich coupling. The model leaves out short-range forces, which can trap a carrier whatever its α.", "Here k is in the reciprocal vectors of the cell that is given.", "The remaining notes are on the crystal's structure and ground state.", "r²SCAN puts Cu's and Ag's filled d levels too high, so such a compound's gap is typically 0.6 to 1.1 eV too narrow, and can close."], "caution": "Some of these results are doubtful; see the notes after them.", "values": {"electron_frohlich_coupling": 1.86, "electron_polaron_binding_meV": 65, "electron_polaron_mass_m_e": 1.1, "hole_frohlich_coupling": 2.05, "hole_polaron_binding_meV": 73, "hole_polaron_mass_m_e": 1.4, "mean_longitudinal_polar_phonon_meV": 35}, "structure": {"cell": {"a": 3.951, "b": 13.459, "c": 13.687}, "sites": [["K", "4c", 0, 0.1089, 0.25], ["Y", "8f", 0, 0.3655, 0.0627], ["Cu", "4c", 0, 0.8371, 0.25], ["S", "4a", 0, 0, 0], ["S", "4c", 0, 0.4304, 0.25], ["S", "8f", 0, 0.2631, 0.6117]], "relaxed_in": "r²SCAN", "starting_structure": "a measured one from the Crystallography Open Database"}, "ground_state": {"method": "r²SCAN", "program": "dft", "energy_above_hull_meV_per_atom": 0, "magnetic_order": "none"}, "notes_on_the_results": {"notes": ["ε∞ is 5.77 and ε₀ is 13.6, and 1/ε∞ − 1/ε₀, as a mean over directions, is 0.0996. The longitudinal polar modes that screen most lie between 25 and 41 meV.", "Electrons, at the zone-boundary point k = (0, 1, 0): the conductivity mass is 0.68, and α uses ⟨√m⟩² = 0.83. Summed over the polar modes, α is 1.86, and with a mean phonon of 34 meV the length √(ħ/2mω) is 11.6 Å. The polaron is bound by 64.9 meV, and its mass is 1.1. With the band's anisotropy, the coupling is taken to add to the polaron's mass as α = 2.28 would in a round band. By direction and band, the masses run from about 0.33 to 2.5 or more, so one mass stands for them only roughly.", "Holes, at Γ: the conductivity mass is 0.81, and α uses ⟨√m⟩² = 1.0. Summed over the polar modes, α is 2.05, and with a mean phonon of 34 meV the length √(ħ/2mω) is 10.4 Å. The polaron is bound by 72.5 meV, and its mass is 1.4. With the band's anisotropy, the coupling is taken to add to the polaron's mass as α = 2.65 would in a round band. By direction and band, the masses run from about 0.36 to 3.4 or more, so one mass stands for them only roughly.", "With so narrow a calculated gap, ε∞ and a light band's mass can be far off, and the polarons' values with them."]}, "run_times": {"this_property": ["r²SCAN DFPT Γ-point phonons, permittivity and Born charges with their ground state (16 atoms, 80 k-points, further k-points of its own for the field's response): 1.8 min on 16 vCPUs (AMD EPYC).", "r²SCAN single point with band energies, 2 runs (16 atoms, 24 k-points, bands at 56 k-points): 8 to 10 s each on 16 vCPUs (AMD EPYC).", "Together these used 33 vCPU-minutes."]}}